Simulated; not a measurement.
{"formula": "CaSn2O3", "space_group": "Pnma", "property": "surface energy and band edges", "of": {"face": "(0 1 0)", "termination": "Sn, with O at 0.56 Å beneath it as cut"}, "method": {"name": "r²SCAN+rVV10 on a slab, with HSE06 for the band edges that are marked so", "program": "dft", "known_error": "In our tests on ten faces, ionisation energies were on average 0.4 eV off in HSE06 and 0.8 in r²SCAN, and up to 1.1 and 1.7 too low (MgO), and seven faces' affinities 0.3 and 0.4 eV off on average, and up to 0.9 and 1.2; the surface energy is untested."}, "notes": ["Layers, chains or molecules can stay where the learned potential left them, with forces under the limit, so the outer atoms' moves are unsure.", "The cut breaks no bond between nearest neighbours.", "The slab is bare and stoichiometric. A learned potential (PET-OMat) chose its cut and starting positions, from which r²SCAN+rVV10 relaxed it, with its middle held. A reconstruction may have been missed.", "The values leave out spin–orbit coupling.", "The remaining notes are on the crystal's structure and ground state.", "The gap in r²SCAN+rVV10 is typically 20 to 30% too narrow, by our tests."], "values": {"surface_energy_J_per_m2": 0.21, "cleavage_energy_meV_per_A2": 25.8, "ionisation_energy_eV": 4.97, "electron_affinity_eV": 3.29, "ionisation_energy_hse06_eV": 5.15, "electron_affinity_hse06_eV": 3.04, "gap_at_face_eV": 1.68, "tensile_surface_stress_averaged_over_directions_N_per_m": -0.1, "outer_atoms_move_out_from_slab_middle_A": {"Sn": -0.01}}, "structure": {"cell": {"a": 5.722, "b": 13.943, "c": 5.387}, "sites": [["Ca", "4c", 0.2269, 0.25, 0.0368], ["Sn", "8d", 0.2339, 0.6029, 0.0032], ["O", "4c", 0.3175, 0.25, 0.6193], ["O", "8d", 0.0074, 0.6429, 0.7196]], "relaxed_in": "r²SCAN+rVV10", "starting_structure": "a calculated one from the Open Quantum Materials Database", "slab": {"atoms": 48, "thickness_A": 27.9, "surface_cell": {"a": 5.39, "b": 5.72, "gamma": 90.0}}}, "ground_state": {"method": "r²SCAN+rVV10", "program": "dft", "energy_above_hull_meV_per_atom": 114, "magnetic_order": "none"}, "run_times": {"this_property": ["The learned potential PET-OMat, first guess at the structure, which DFT may not use (24 atoms): 10 s on 4 vCPUs (Intel Xeon).", "The learned potential PET-OMat, screening and relaxations of candidate slabs (at most 128 atoms, 13 faces): 5.3 min on 16 vCPUs (Intel Xeon).", "r²SCAN+rVV10 relaxation in a fixed cell (24 atoms, 9 k-points, cell with vacuum, 4 steps): 15 s on 4 vCPUs (AMD EPYC 9R45).", "r²SCAN+rVV10 single point, 2 runs (24 atoms): 16 s (32 k-points) and 17 s (16 k-points, cell with vacuum) on 4 vCPUs.", "r²SCAN+rVV10 relaxation in a fixed cell (48 atoms, 9 k-points, cell with vacuum, 2 steps): 13 s on 16 vCPUs (AMD EPYC).", "r²SCAN+rVV10 single point (48 atoms, 16 k-points, cell with vacuum): 18 s on 16 vCPUs (AMD EPYC).", "r²SCAN+rVV10 single point (24 atoms, 9 k-points, cell with vacuum): 20 s on 4 vCPUs (Intel Xeon).", "r²SCAN+rVV10 single point with band energies (48 atoms, 16 k-points, bands at 28 k-points, cell with vacuum): 43 s on 16 vCPUs (AMD EPYC).", "r²SCAN+rVV10 single point with band energies, 2 runs (24 atoms, bands at 1 k-point): 13 s (18 k-points) and 19 s (30 k-points) on 4 vCPUs (AMD EPYC).", "HSE06 single point with band energies (24 atoms, 30 k-points, bands at 3 k-points): 46 s on 16 vCPUs (AMD EPYC).", "HSE06 single point (24 atoms, 9 k-points, cell with vacuum): 23 s on 16 vCPUs (AMD EPYC).", "Together these used 2.2 vCPU-hours."]}}